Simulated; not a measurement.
{"formula": "VFe5Si4", "space_group": "P4/mmm", "property": "Bader charges", "method": {"name": "r²SCAN, with Bader's analysis of the density", "program": "our DFT code", "known_error": "In our tests on over 100 crystals, our DFT code's and VASP's mean charges of an element differed by 0.01 e in the median, and by about 0.3 e at most, in perchlorates, where our DFT code's match a calculation with all the electrons."}, "notes": ["Sites are numbered by element in the order of the structure's list, and are given only where an element's atoms differ by 0.05 e or more.", "A Bader charge is not an oxidation state: in a salt it's usually smaller, and in an alloy it also counts how the atoms share the space.", "Our own script averages the atoms' charges, and gives any maximum of the density on a bond between two like atoms of a non-metal or metalloid to those atoms.", "Electrons between the atoms, as in an electride, count as an atom's unless the density has a maximum there.", "The remaining notes are on the crystal's structure and ground state.", "r²SCAN puts the magnetic metals Cr, Fe and Co too low in energy beside many of their compounds, so one that has been made can seem unstable, most of all where that element is among its competing phases.", "r²SCAN can give a metal moments that are too large, or that the real one lacks, and can choose the wrong order."], "caution": "The crystal's structure or ground state is in some doubt; see the notes after the results.", "structure": {"cell": {"a": 2.735, "c": 13.994}, "sites": [["V", "1a", 0, 0, 0], ["Fe", "1d", 0.5, 0.5, 0.5], ["Fe", "2h", 0.5, 0.5, 0.1111], ["Fe", "2h", 0.5, 0.5, 0.3067], ["Si", "2g", 0, 0, 0.2063], ["Si", "2g", 0, 0, 0.4024]], "relaxed_in": "r²SCAN", "starting_structure": "a calculated one from the Alexandria database"}, "values": {"mean_charges_e": {"V": 0.94, "Fe": -0.57, "Si": 0.48}, "charges_of_unlike_sites_e": {"Fe1": -0.54, "Fe2": -0.62, "Fe3": -0.54, "Si1": 0.41, "Si2": 0.56}, "mean_basin_volumes_Å3": {"V": 9.5, "Fe": 11.2, "Si": 9.8}}, "ground_state": {"method": "r²SCAN", "program": "our DFT code", "energy_above_hull_meV_per_atom": 79, "magnetic_order": "ferrimagnetic"}, "notes_on_the_results": {"notes": ["The remaining notes are on the crystal's structure and ground state.", "In its magnetic order, a distortion shifts atoms by up to 0.01 Å, which is averaged out in the structure that is given."]}, "run_times": {"this_property": ["Our DFT code, r²SCAN single point with Bader charges (20 atoms, 486 k-points, spin-polarised): 1.9 min on 16 vCPUs (AMD EPYC)."]}}